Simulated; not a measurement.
{"formula": "Hf4Fe2In5", "space_group": "P2/m", "property": "electric field gradients and quadrupole couplings", "method": {"name": "r²SCAN", "program": "dft", "known_error": "In our tests on 74 crystals, none a known magnet or with a U, 83 quadrupole couplings lay typically 10% from the measured ones, but small ones can be far off, and in four salts with nearly degenerate d orbitals Fe's Mössbauer splittings were mostly 1.6 to 3 times too large."}, "notes": ["The gradients are for atoms at rest. Vzz is the tensor's principal value of largest size. A coupling is the size of eQVzz/h, for the isotope's tabulated quadrupole moment Q (Stone, IAEA, INDC(NDS)-0833, 2021). A site's number counts its element's sites in the structure's order.", "Spin–orbit coupling is left out, which can move the gradients at and beside Hf and In. In our tests it moved some heavy elements' by next to nothing, and Bi's in Bi₂Se₃ by over half.", "The gradients are those of the magnetic state, whose order, uneven filling of the orbitals or slight distortion can give a site a gradient or an asymmetry that the structure's symmetry forbids. Where it makes a site's atoms differ, the largest is given. An NQR line leaves out the hyperfine field of that order, which would split it.", "The remaining notes are on the crystal's structure and ground state.", "r²SCAN puts the magnetic metals Cr, Fe and Co too low in energy beside many of their compounds, so one that has been made can seem unstable, most of all where that element is among its competing phases.", "r²SCAN can give a metal moments that are too large, or that the real one lacks, and can choose the wrong order."], "caution": "Some of these results are doubtful; see the notes after them.", "values": {"sites": {"Hf1": {"Vzz_1e21_V_per_m2": -15.1, "asymmetry": 0.83, "isotope": "177Hf", "quadrupole_coupling_size_MHz": 1232, "highest_NQR_line_MHz": 244}, "Hf2": {"Vzz_1e21_V_per_m2": 18.0, "asymmetry": 0.85, "isotope": "177Hf", "quadrupole_coupling_size_MHz": 1466, "highest_NQR_line_MHz": 290}, "Fe": {"Vzz_1e21_V_per_m2": -4.1, "asymmetry": 0.43}, "In1": {"Vzz_1e21_V_per_m2": -16.0, "asymmetry": 0.7, "Vzz_axis": "at 59° to its shortest bond (to In)", "isotope": "115In", "quadrupole_coupling_size_MHz": 299, "highest_NQR_line_MHz": 47.7}, "In2": {"Vzz_1e21_V_per_m2": -11.6, "asymmetry": 0.22, "Vzz_axis": "at 17° to its shortest bond (to Fe)", "isotope": "115In", "quadrupole_coupling_size_MHz": 217, "highest_NQR_line_MHz": 36.0}, "In3": {"Vzz_1e21_V_per_m2": -11.0, "asymmetry": 0.31, "Vzz_axis": "towards a neighbouring Fe", "isotope": "115In", "quadrupole_coupling_size_MHz": 206, "highest_NQR_line_MHz": 34.0}}}, "structure": {"cell": {"a": 7.515, "b": 3.267, "c": 9.037, "beta": 94.84}, "sites": [["Hf", "2m", 0.3009, 0, 0.5632], ["Hf", "2m", 0.3133, 0, 0.1593], ["Fe", "2n", 0.4246, 0.5, 0.3681], ["In", "1b", 0, 0.5, 0], ["In", "2n", 0.0408, 0.5, 0.3348], ["In", "2n", 0.3477, 0.5, 0.8617]], "relaxed_in": "r²SCAN", "starting_structure": "a calculated one, made by putting other elements into a structure from the Materials Project or the Crystallography Open Database and relaxing it with the learned potential PET-OMat"}, "ground_state": {"method": "r²SCAN", "program": "dft", "energy_above_hull_meV_per_atom": 7, "magnetic_order": "ferromagnetic"}, "notes_on_the_results": {"notes": ["By Löwdin's projections, In1's p orbital along the axis of Vzz holds 0.88 electrons, and the two across it 0.65 each on average; In2's p orbital along the axis of Vzz holds 0.90 electrons, and the two across it 0.71 each on average; In3's p orbital along the axis of Vzz holds 0.87 electrons, and the two across it 0.72 each on average. These counts move charge from anions to cations, so they compare only between sites with like neighbours, and to about 0.03 electron. In our tests such counts followed large changes of a gradient, but not always those of about 10%.", "At Hf1, Hf2 and Fe, a coarser mesh of k-points may change the gradient by up to a quarter, or by 0.04 × 10²¹ V/m² where it is small.", "Where the asymmetry is near 1, Vzz's sign and axis say little."]}, "run_times": {"this_property": ["r²SCAN single point with electric field gradients, 2 runs (11 atoms, spin-polarised): 88 s (400 k-points) and 2.3 min (840 k-points) on 16 vCPUs (AMD EPYC).", "r²SCAN single point (11 atoms, 400 k-points, spin-polarised): 1.7 min on 16 vCPUs (AMD EPYC).", "Together these used 88 vCPU-minutes."]}}